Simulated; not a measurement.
{"formula": "Na4LiNi5O10", "space_group": "C2/m", "property": "relaxed structure and formation energy", "method": {"name": "r²SCAN+U (U = 2.4 eV on Ni)", "program": "dft", "known_error": "On oxides and halides with a U in our tests, it missed measured formation enthalpies by 0.03 eV per atom and volumes by 1% on average. Its competing phases and elements may have used any of our builds. Put on one zero, their energies agreed within 0.13 meV per atom in nine of ten, but about one magnetic run in fifty ended in another state."}, "notes": ["A learned potential took the relaxation's first steps, and DFT finished it. No distortion of lower symmetry was looked for, except any that an order of spins or orbitals brings, so the crystal may be unstable against one.", "The hull is built from a list of measured and predicted phases of these elements, in the same method. Most of those were relaxed by a learned potential and then loosely by DFT, which in a few left the potential's cell as it was.", "The energies of the metals with a U, and of O₂, F₂ and Cl₂, each have a shift that is fitted to measured formation enthalpies.", "A label such as Na1 counts that element's sites, in the structure's order.", "The formation energy is relative to bcc Na, bcc Li, Ni's fitted energy and O₂'s fitted energy.", "Our list of phases has no other structure of this formula, so none was compared.", "In our tests on oxides, the gap in r²SCAN with a U missed measured ones by 0.5 eV on average, and was about as often too wide as too narrow.", "r²SCAN+U can choose the wrong magnetic order, or give one to a crystal that really has none."], "caution": "Some of these results are doubtful; see the notes after them.", "values": {"formation_energy_eV_per_atom": -1.377, "energy_above_hull_meV_per_atom": 13, "band_gap_eV": 0.56, "density_g_per_cm3": 4.78, "volume_Å3_per_atom": 9.59, "magnetic_order": "antiferromagnetic", "kind_of_order_is_decided_in_this_method": true, "net_moment_μB_per_formula_unit": 0.0, "dimensions_of_bonding": 3, "is_polar": false, "nearest_neighbours_Å": {"Ni–O": 1.89, "Li–O": 2.2, "Na–O": 2.27}, "neighbours": {"Na1 and Na2": "6 O at 2.27 to 2.36 Å [NaO₆ octahedron, angles 76 to 104°]", "Li": "6 O (2 at 2.20 and 4 at 2.25 Å) [LiO₆ octahedron, angles 78 to 102°]", "Ni1 and Ni3": "6 O at 1.89 to 2.19 Å [NiO₆ octahedron, uneven bonds, angles 84 to 96°]", "Ni2": "6 O (4 at 1.89, 1 at 2.17 and 1 at 2.26 Å) [NiO₆ octahedron, uneven bonds, angles 84 to 96°]", "O1, O3 and O4": "3 Ni (2 at 1.89 to 1.90 and 1 at 2.14 to 2.19 Å, the nearest two 96° apart) and 3 Na at 2.29 to 2.36 Å", "O2": "3 Ni (2 at 1.89 and 1 at 2.26 Å, the nearest two 96° apart), 1 Li at 2.20 Å and 2 Na at 2.27 Å", "O5": "3 Ni (2 at 1.92 and 1 at 2.11 Å), 2 Li at 2.25 Å and 1 Na at 2.27 Å"}, "shortest_distances_of_other_pairs_Å": {"Na–Na": 2.82, "Li–Li": 2.82, "Ni–Ni": 2.82, "Na–Li": 2.99, "Li–Ni": 3.03, "Na–Ni": 3.04}, "lowest_mixture_of_other_formulas": [{"formula": "NaNiO2", "space_group": "C2/m", "share_of_atoms": 0.8, "formation_energy_eV_per_atom": -1.359, "structure_is_from": "the Materials Project"}, {"formula": "Li2NiO3", "space_group": "C2/m", "share_of_atoms": 0.15, "formation_energy_eV_per_atom": -1.604, "structure_is_from": "the Materials Project"}, {"formula": "NiO", "space_group": "Fm-3m", "share_of_atoms": 0.05, "formation_energy_eV_per_atom": -1.234, "structure_is_from": "the Materials Project"}], "energy_above_that_mixture_meV_per_atom": 13}, "structure": {"cell": {"a": 22.324, "b": 2.823, "c": 6.119, "beta": 95.9}, "sites": [["Na", "4i", 0.1994, 0, 0.5971], ["Na", "4i", 0.4013, 0, 0.2013], ["Li", "2a", 0, 0, 0], ["Ni", "2c", 0, 0, 0.5], ["Ni", "4i", 0.1994, 0, 0.0972], ["Ni", "4i", 0.4026, 0, 0.7056], ["O", "4i", 0.0959, 0, 0.5016], ["O", "4i", 0.098, 0, 0.0882], ["O", "4i", 0.297, 0, 0.1075], ["O", "4i", 0.3045, 0, 0.6987], ["O", "4i", 0.4973, 0, 0.7123]], "relaxed_in": "r²SCAN+U (U = 2.4 eV on Ni)", "before_relaxation": {"source": "a calculated one from the Alexandria database", "space_group": "C2/m", "cell": {"a": 22.605, "b": 2.859, "c": 6.187, "beta": 95.77}, "sites": [["Na", "4i", 0.1993, 0, 0.5971], ["Na", "4i", 0.4015, 0, 0.2012], ["Li", "2a", 0, 0, 0], ["Ni", "2c", 0, 0, 0.5], ["Ni", "4i", 0.1993, 0, 0.0973], ["Ni", "4i", 0.4029, 0, 0.7058], ["O", "4i", 0.096, 0, 0.5008], ["O", "4i", 0.0976, 0, 0.0886], ["O", "4i", 0.2972, 0, 0.1068], ["O", "4i", 0.3044, 0, 0.6994], ["O", "4i", 0.4973, 0, 0.7128]]}}, "notes_on_the_results": {"notes": ["Through its 6 O, Na1 shares edges with 6 Na and 6 Ni, and corners with 6 Ni. Through its 6 O, Na2 shares edges with 4 Na, 2 Li and 6 Ni, and corners with 6 Ni. Through its 6 O, Li shares edges with 4 Na, 2 Li and 6 Ni, and corners with 6 Ni. Through its 6 O, Ni1 shares edges with 4 Na, 2 Li and 6 Ni, and corners with 2 Na and 4 Li. Through its 6 O, Ni2 shares edges with 6 Na and 6 Ni, and corners with 5 Na and 1 Li. Through its 6 O, Ni3 shares edges with 4 Na, 2 Li and 6 Ni, and corners with 6 Na.", "Occupations of the d shells' natural orbitals, out of 1 for each spin, with U = 2.4 eV on Ni: Ni1, majority 1.00 × 3, 0.99, 0.61 and minority 1.00 × 3, 0.34, 0.23; Ni2, majority 1.00 × 3, 0.99, 0.60 and minority 1.00 × 3, 0.36, 0.22; Ni3, majority 1.00 × 3, 0.99, 0.59 and minority 1.00 × 3, 0.36, 0.23.", "The electrons with a U may settle in several states, and this is the lowest that a search found in this cell.", "Whether the band gap is direct is left open, since the calculated cell, of 40 atoms, is nearly 10 copies of a smaller one, whose bands it folds together."]}, "run_times": {"relaxation_and_ground_state": ["The learned potential PET-OMat, first guess at the structure, which DFT may not use (20 atoms): 10 s on 4 vCPUs (AMD EPYC).", "r²SCAN+U single point, 5 runs (20 atoms): from 25 s (96 k-points, light settings) to 50 s (60 k-points, spin-polarised) on 4 vCPUs (Intel Xeon), summing to 3.4 min.", "r²SCAN+U single point, 40 runs (spin-polarised): from 5 s (20 atoms, 96 k-points, light settings) to 46 s (40 atoms, 120 k-points) on 16 vCPUs, summing to 15 min.", "r²SCAN+U search for the lowest filling of the orbitals, 3 runs (15 k-points, spin-polarised, light settings): from 43 s (40 atoms) to 1.8 min (20 atoms) on 4 vCPUs (Intel Xeon), summing to 3.9 min.", "r²SCAN+U relaxation (20 atoms, 96 k-points, spin-polarised, 6 steps): 23 s on 16 vCPUs (Intel Xeon).", "r²SCAN+U single point with band energies, 3 runs (40 atoms, 120 k-points, spin-polarised): from 70 s (bands at 30 k-points) to 2.0 min (bands at 109 k-points) on 16 vCPUs (Intel Xeon), summing to 4.7 min.", "Together these used 5.9 vCPU-hours."]}}